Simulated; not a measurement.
{"formula": "PrOBr", "space_group": "P4/nmm", "property": "effective masses", "method": {"name": "r²SCAN without spin–orbit coupling or phonons, as the bare bands' conductivity masses, averaged over each edge's carriers at 300 K", "program": "Our DFT code and BoltzTraP2 26.3.1", "known_error": "We have no test with 4f electrons in the core, and in our tests against HSE06 with spin–orbit coupling, r²SCAN's mean masses were 8% off for the electrons of 12 semiconductors and 13% off for the holes of nine, which were mostly too light."}, "notes": ["A carrier's mass is the harmonic mean over directions.", "The distance to the next band is the least at one k-point, among the states within 0.1 eV of the edge.", "Real 4f levels, which are left out, can lie within the gap, and then take the place of a band edge.", "The remaining notes are on the crystal's structure and ground state.", "Pr is calculated as trivalent, with its 4f electrons held in the core, so their moment and levels are left out. Its PAW file is pslibrary's, regenerated with an added f projector that was set by agreement with VASP.", "The gap in r²SCAN is usually too narrow, but the 4f levels that are left out, above all Pr's and Tb's, can really lie inside a wide gap, and make the real one narrower still."], "caution": "The crystal's structure or ground state is in some doubt; see the notes after the results.", "structure": {"origin_choice": 2, "cell": {"a": 4.088, "c": 7.762}, "sites": [["Pr", "2c", 0.25, 0.25, 0.1546], ["O", "2a", 0.75, 0.25, 0], ["Br", "2c", 0.25, 0.25, 0.6455]], "relaxed_in": "r²SCAN", "starting_structure": "a measured one from the Crystallography Open Database"}, "values": {"electron_mass_mₑ": 0.95, "electron_masses_by_direction_mₑ": {"in the ab plane": 0.99, "along c": 0.87}, "electron_density_of_states_mass_mₑ": 1.7, "effective_density_of_conduction_states_at_300_K_per_cm3": 5.5e+19, "conduction_bottom_at": "Γ", "distance_to_the_next_conduction_band_eV": 0.0, "hole_mass_mₑ": 1.8, "hole_masses_by_direction_mₑ": {"in the ab plane": 2.1, "along c": 1.4}, "hole_density_of_states_mass_mₑ": 5.8, "effective_density_of_valence_states_at_300_K_per_cm3": 3.5e+20, "valence_top_at": "Γ", "distance_to_the_next_valence_band_eV": 0.0}, "ground_state": {"method": "r²SCAN", "program": "our DFT code", "energy_above_hull_meV_per_atom": 0, "magnetic_order_without_4f_moments": "none"}, "notes_on_the_results": {"notes": ["Two bands meet at the valence top.", "The remaining notes are on the crystal's structure and ground state.", "Its volume ends 5% larger than in the measured structure from which it began, which is beyond the usual error."]}, "run_times": {"this_property": ["Our DFT code, r²SCAN single point with band energies, 4 runs (6 atoms, 64 k-points): from 8 s (bands at 50 k-points) to 19 s (bands at 261 k-points) on 4 vCPUs, summing to 52 s.", "Our DFT code, r²SCAN single point with band energies, 2 runs (6 atoms, 64 k-points, bands at 320 k-points): 8 to 9 s each on 16 vCPUs (AMD EPYC).", "BoltzTraP2, band interpolation and Boltzmann transport (6 atoms, 6 bands, 689 irreducible k-points): 25 s on 4 vCPUs (AMD EPYC).", "Together these used 9.7 vCPU-minutes."]}}